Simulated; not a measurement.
{"material": "amorphous Sr₀.₆Nd₀.₄O₁.₂ on 4H-SiC", "family": "amorphous insulators on GaN and silicon carbide", "design": {"channel": "4H-SiC", "host": "Sr", "guest": "Nd", "share": 0.4, "nitrogen": 0}, "what": "one periodic stack of amorphous Sr₀.₆Nd₀.₄O₁.₂ and 4H-SiC(0001), with two interfaces", "formula": "Nd16Sr24C120H24O60Si120", "method": "Quenched from the melt with the learned potential PET-MAD, and partly relaxed in r²SCAN (our DFT code) with the channel's inner planes held. The barriers use this stack's line-up, HSE06 edges for the channel, and dielectric-dependent PBE0 edges for the vibrating glass. The channel is two mirrored halves, whose backs are capped with hydrogen and face each other across a gap.", "check_against_measurements": {"summary": "Barriers for holes were compared with 18 photoemission values from three groups, mostly of simple oxides on GaN. A change of insulator within one group's values was 0.63 eV off, against 1.03 eV for predicting no change, but among the metal oxides alone it was hardly better than predicting no change. Barriers for electrons failed the same check (1.6 eV off, no better than no change), and oxynitrides, the interface's own dipole and the other properties are unchecked.", "properties": {"barrier for holes": {"bar": "missed, with an error in a change of 0.63 eV, where 0.5 was allowed and predicting no change gives 1.03", "least_change_taken_as_resolved": "0.65 eV"}}, "failed": {"barrier for electrons": "an error in a change of 1.63 eV, against a bar of 0.50 and 1.60 for predicting no change"}}, "known_limit": "Against 12 measured cases on GaN and SiC, ten of this method's conduction edges were within about 0.8 eV, as often high as low. MgO's was about 3 eV too low, and that of an oxide of Al and Ti 1.5 eV too high. So a change in the barrier for electrons between insulators was no better than predicting none. Where our DFT code holds a lanthanide's 4f shell in the core, it uses pslibrary's PAW files with an added f projector. That projector was set by agreement with VASP, so a repeat in VASP isn't wholly independent.", "caveats": ["The learned potential treated Nd as La. DFT has Nd with its 4f shell in the core, so the edges leave out any 4f levels.", "By our own rule, a cell is partly crystallised if its cations' strongest Bragg peak is over half a perfect crystal's. Glassy ones have 0.15 to 0.4 of it, and some lie between.", "The hybrid's gaps of these glasses can miss those of real films by about 2 eV either way. Silica's is 9.9 eV against a measured 8.9 (Afanas'ev and Stesmans, 2000), and MgO's barriers on GaN are 2.3 eV for holes and 0.1 for electrons, against a measured 1.2 and 2.8 (Supardan and colleagues, 2019)."], "quench_ps": 13.8, "partly_crystallised": false, "strongest_bragg_peak_of_the_cations": 0.35, "barriers_ev": {"electrons": -0.736, "holes": 2.078}, "r2scan_gap_at_one_k_point_ev": 1.68, "largest_force_left_ev_angstrom": 0.839, "structure_from_learned_potential": {"lattice_angstrom": [[9.228, 5.328, 0.0], [-9.228, 5.328, 0.0], [0.0, 0.0, 49.283]], "sites_fractional": [["Si", 0.0028, 0.5009, 0.5569], ["Si", 0.1686, 0.8319, 0.5567], ["Si", 0.0002, 0.0017, 0.5482], ["Si", 0.1621, 0.3315, 0.5564], ["Si", 0.3354, 0.6666, 0.5582], ["Si", 0.3341, 0.164, 0.5581], ["Si", 0.4956, 0.4952, 0.5561], ["Si", 0.6668, 0.829, 0.5562], ["Si", 0.5004, 0.9996, 0.5575], ["Si", 0.6706, 0.337, 0.5568], ["Si", 0.8321, 0.667, 0.5572], ["Si", 0.8332, 0.1696, 0.5564], ["C", 0.1693, 0.6674, 0.5438], ["C", 0.3335, 0.9992, 0.544], ["C", 0.1699, 0.168, 0.5432], ["C", 0.3302, 0.4983, 0.5437], ["C", 0.5016, 0.8333, 0.5441], ["C", 0.4991, 0.3299, 0.5439], ["C", 0.6653, 0.6632, 0.5433], ["C", 0.8317, 0.0003, 0.543], ["C", 0.666, 0.1671, 0.5438], ["C", 0.8361, 0.5033, 0.5437], ["C", 0.0004, 0.8328, 0.5435], ["C", 0.9987, 0.333, 0.5429], ["Si", 0.1677, 0.6668, 0.5055], ["Si", 0.334, 0.0001, 0.5056], ["Si", 0.1684, 0.1678, 0.5044], ["Si", 0.3325, 0.5003, 0.5055], ["Si", 0.4996, 0.8329, 0.5056], ["Si", 0.4999, 0.3323, 0.5055], ["Si", 0.6659, 0.6653, 0.5052], ["Si", 0.8322, 0.0002, 0.5043], ["Si", 0.6663, 0.167, 0.5055], ["Si", 0.8335, 0.5004, 0.5055], ["Si", 0.0, 0.8322, 0.5044], ["Si", 0.9997, 0.3339, 0.5051], ["C", 0.1667, 0.5, 0.4923], ["C", 0.3333, 0.8333, 0.4923], ["C", 0.1667, 1.0, 0.4923], ["C", 0.3333, 0.3333, 0.4923], ["C", 0.5, 0.6667, 0.4923], ["C", 0.5, 0.1667, 0.4923], ["C", 0.6667, 0.5, 0.4923], ["C", 0.8333, 0.8333, 0.4923], ["C", 0.6667, 1.0, 0.4923], ["C", 0.8333, 0.3333, 0.4923], ["C", 0.0, 0.6667, 0.4923], ["C", 0.0, 0.1667, 0.4923], ["Si", 0.1667, 0.5, 0.4539], ["Si", 0.3333, 0.8333, 0.4539], ["Si", 0.1667, 1.0, 0.4539], ["Si", 0.3333, 0.3333, 0.4539], ["Si", 0.5, 0.6667, 0.4539], ["Si", 0.5, 0.1667, 0.4539], ["Si", 0.6667, 0.5, 0.4539], ["Si", 0.8333, 0.8333, 0.4539], ["Si", 0.6667, 1.0, 0.4539], ["Si", 0.8333, 0.3333, 0.4539], ["Si", 0.0, 0.6667, 0.4539], ["Si", 0.0, 0.1667, 0.4539], ["C", 0.1667, 0.6667, 0.4411], ["C", 0.3333, 0.0, 0.4411], ["C", 0.1667, 0.1667, 0.4411], ["C", 0.3333, 0.5, 0.4411], ["C", 0.5, 0.8333, 0.4411], ["C", 0.5, 0.3333, 0.4411], ["C", 0.6667, 0.6667, 0.4411], ["C", 0.8333, 0.0, 0.4411], ["C", 0.6667, 0.1667, 0.4411], ["C", 0.8333, 0.5, 0.4411], ["C", 0.0, 0.8333, 0.4411], ["C", 0.0, 0.3333, 0.4411], ["Si", 0.1667, 0.6667, 0.4028], ["Si", 0.3333, 0.0, 0.4028], ["Si", 0.1667, 0.1667, 0.4028], ["Si", 0.3333, 0.5, 0.4028], ["Si", 0.5, 0.8333, 0.4028], ["Si", 0.5, 0.3333, 0.4028], ["Si", 0.6667, 0.6667, 0.4028], ["Si", 0.8333, 0.0, 0.4028], ["Si", 0.6667, 0.1667, 0.4028], ["Si", 0.8333, 0.5, 0.4028], ["Si", 0.0, 0.8333, 0.4028], ["Si", 0.0, 0.3333, 0.4028], ["C", 1.0, 0.5, 0.3901], ["C", 0.1667, 0.8333, 0.3901], ["C", 0.0, 0.0, 0.3901], ["C", 0.1667, 0.3333, 0.3901], ["C", 0.3333, 0.6667, 0.3901], ["C", 0.3333, 0.1667, 0.3901], ["C", 0.5, 0.5, 0.3901], ["C", 0.6667, 0.8333, 0.3901], ["C", 0.5, 1.0, 0.3901], ["C", 0.6667, 0.3333, 0.3901], ["C", 0.8333, 0.6667, 0.3901], ["C", 0.8333, 0.1667, 0.3901], ["Si", 1.0, 0.5, 0.3517], ["Si", 0.1667, 0.8333, 0.3517], ["Si", 0.0, 0.0, 0.3517], ["Si", 0.1667, 0.3333, 0.3517], ["Si", 0.3333, 0.6667, 0.3517], ["Si", 0.3333, 0.1667, 0.3517], ["Si", 0.5, 0.5, 0.3517], ["Si", 0.6667, 0.8333, 0.3517], ["Si", 0.5, 1.0, 0.3517], ["Si", 0.6667, 0.3333, 0.3517], ["Si", 0.8333, 0.6667, 0.3517], ["Si", 0.8333, 0.1667, 0.3517], ["C", 0.1667, 0.6667, 0.3389], ["C", 0.3333, 0.0, 0.3389], ["C", 0.1667, 0.1667, 0.3389], ["C", 0.3333, 0.5, 0.3389], ["C", 0.5, 0.8333, 0.3389], ["C", 0.5, 0.3333, 0.3389], ["C", 0.6667, 0.6667, 0.3389], ["C", 0.8333, 0.0, 0.3389], ["C", 0.6667, 0.1667, 0.3389], ["C", 0.8333, 0.5, 0.3389], ["C", 0.0, 0.8333, 0.3389], ["C", 0.0, 0.3333, 0.3389], ["H", 0.1667, 0.6667, 0.3172], ["H", 0.3333, 0.0, 0.3172], ["H", 0.1667, 0.1667, 0.3172], ["H", 0.3333, 0.5, 0.3172], ["H", 0.5, 0.8333, 0.3172], ["H", 0.5, 0.3333, 0.3172], ["H", 0.6667, 0.6667, 0.3172], ["H", 0.8333, 0.0, 0.3172], ["H", 0.6667, 0.1667, 0.3172], ["H", 0.8333, 0.5, 0.3172], ["H", 0.0, 0.8333, 0.3172], ["H", 0.0, 0.3333, 0.3172], ["Si", 0.0035, 0.5069, 0.9992], ["Si", 0.1663, 0.8357, 0.998], ["Si", 1.0, 0.9972, 0.9975], ["Si", 0.1679, 0.3394, 0.9986], ["Si", 0.3326, 0.6735, 0.0], ["Si", 0.3398, 0.1716, 0.9971], ["Si", 0.4952, 0.511, 0.0005], ["Si", 0.6662, 0.8339, 0.0102], ["Si", 0.5122, 0.0047, 0.9988], ["Si", 0.6715, 0.3352, 0.9999], ["Si", 0.8288, 0.6658, 0.9992], ["Si", 0.8374, 0.1731, 0.9991], ["C", 0.167, 0.6719, 0.0128], ["C", 0.339, 0.0031, 0.0106], ["C", 0.1676, 0.1674, 0.0104], ["C", 0.3299, 0.5048, 0.0134], ["C", 0.5005, 0.8359, 0.0141], ["C", 0.5026, 0.3409, 0.0111], ["C", 0.6666, 0.6673, 0.0144], ["C", 0.8354, 0.0029, 0.012], ["C", 0.6713, 0.1701, 0.0131], ["C", 0.8349, 0.5034, 0.0126], ["C", 0.9982, 0.8332, 0.0118], ["C", 0.0014, 0.3374, 0.0123], ["Si", 0.1661, 0.6673, 0.0508], ["Si", 0.3343, 0.0009, 0.0499], ["Si", 0.1673, 0.1664, 0.0498], ["Si", 0.3318, 0.5001, 0.0512], ["Si", 0.4987, 0.8337, 0.0523], ["Si", 0.4998, 0.3341, 0.0503], ["Si", 0.6667, 0.6654, 0.0525], ["Si", 0.8352, 0.0019, 0.0517], ["Si", 0.6675, 0.1678, 0.051], ["Si", 0.8342, 0.5007, 0.0508], ["Si", 0.0004, 0.8334, 0.0504], ["Si", 0.0003, 0.3346, 0.0506], ["C", 0.1667, 0.5, 0.0638], ["C", 0.3333, 0.8333, 0.0638], ["C", 0.1667, 1.0, 0.0638], ["C", 0.3333, 0.3333, 0.0638], ["C", 0.5, 0.6667, 0.0638], ["C", 0.5, 0.1667, 0.0638], ["C", 0.6667, 0.5, 0.0638], ["C", 0.8333, 0.8333, 0.0638], ["C", 0.6667, 1.0, 0.0638], ["C", 0.8333, 0.3333, 0.0638], ["C", 0.0, 0.6667, 0.0638], ["C", 0.0, 0.1667, 0.0638], ["Si", 0.1667, 0.5, 0.1022], ["Si", 0.3333, 0.8333, 0.1022], ["Si", 0.1667, 1.0, 0.1022], ["Si", 0.3333, 0.3333, 0.1022], ["Si", 0.5, 0.6667, 0.1022], ["Si", 0.5, 0.1667, 0.1022], ["Si", 0.6667, 0.5, 0.1022], ["Si", 0.8333, 0.8333, 0.1022], ["Si", 0.6667, 1.0, 0.1022], ["Si", 0.8333, 0.3333, 0.1022], ["Si", 0.0, 0.6667, 0.1022], ["Si", 0.0, 0.1667, 0.1022], ["C", 0.1667, 0.6667, 0.115], ["C", 0.3333, 0.0, 0.115], ["C", 0.1667, 0.1667, 0.115], ["C", 0.3333, 0.5, 0.115], ["C", 0.5, 0.8333, 0.115], ["C", 0.5, 0.3333, 0.115], ["C", 0.6667, 0.6667, 0.115], ["C", 0.8333, 0.0, 0.115], ["C", 0.6667, 0.1667, 0.115], ["C", 0.8333, 0.5, 0.115], ["C", 0.0, 0.8333, 0.115], ["C", 0.0, 0.3333, 0.115], ["Si", 0.1667, 0.6667, 0.1533], ["Si", 0.3333, 0.0, 0.1533], ["Si", 0.1667, 0.1667, 0.1533], ["Si", 0.3333, 0.5, 0.1533], ["Si", 0.5, 0.8333, 0.1533], ["Si", 0.5, 0.3333, 0.1533], ["Si", 0.6667, 0.6667, 0.1533], ["Si", 0.8333, 0.0, 0.1533], ["Si", 0.6667, 0.1667, 0.1533], ["Si", 0.8333, 0.5, 0.1533], ["Si", 0.0, 0.8333, 0.1533], ["Si", 0.0, 0.3333, 0.1533], ["C", 1.0, 0.5, 0.1659], ["C", 0.1667, 0.8333, 0.1659], ["C", 0.0, 0.0, 0.1659], ["C", 0.1667, 0.3333, 0.1659], ["C", 0.3333, 0.6667, 0.1659], ["C", 0.3333, 0.1667, 0.1659], ["C", 0.5, 0.5, 0.1659], ["C", 0.6667, 0.8333, 0.1659], ["C", 0.5, 1.0, 0.1659], ["C", 0.6667, 0.3333, 0.1659], ["C", 0.8333, 0.6667, 0.1659], ["C", 0.8333, 0.1667, 0.1659], ["Si", 1.0, 0.5, 0.2044], ["Si", 0.1667, 0.8333, 0.2044], ["Si", 0.0, 0.0, 0.2044], ["Si", 0.1667, 0.3333, 0.2044], ["Si", 0.3333, 0.6667, 0.2044], ["Si", 0.3333, 0.1667, 0.2044], ["Si", 0.5, 0.5, 0.2044], ["Si", 0.6667, 0.8333, 0.2044], ["Si", 0.5, 1.0, 0.2044], ["Si", 0.6667, 0.3333, 0.2044], ["Si", 0.8333, 0.6667, 0.2044], ["Si", 0.8333, 0.1667, 0.2044], ["C", 0.1667, 0.6667, 0.2172], ["C", 0.3333, 0.0, 0.2172], ["C", 0.1667, 0.1667, 0.2172], ["C", 0.3333, 0.5, 0.2172], ["C", 0.5, 0.8333, 0.2172], ["C", 0.5, 0.3333, 0.2172], ["C", 0.6667, 0.6667, 0.2172], ["C", 0.8333, 0.0, 0.2172], ["C", 0.6667, 0.1667, 0.2172], ["C", 0.8333, 0.5, 0.2172], ["C", 0.0, 0.8333, 0.2172], ["C", 0.0, 0.3333, 0.2172], ["H", 0.1667, 0.6667, 0.2389], ["H", 0.3333, 0.0, 0.2389], ["H", 0.1667, 0.1667, 0.2389], ["H", 0.3333, 0.5, 0.2389], ["H", 0.5, 0.8333, 0.2389], ["H", 0.5, 0.3333, 0.2389], ["H", 0.6667, 0.6667, 0.2389], ["H", 0.8333, 0.0, 0.2389], ["H", 0.6667, 0.1667, 0.2389], ["H", 0.8333, 0.5, 0.2389], ["H", 0.0, 0.8333, 0.2389], ["H", 0.0, 0.3333, 0.2389], ["Nd", 0.0353, 0.5064, 0.691], ["O", 0.8313, 0.1639, 0.589], ["O", 0.9199, 0.6236, 0.7065], ["Sr", 0.0846, 0.4315, 0.8628], ["O", 0.8144, 0.8996, 0.9042], ["O", 0.5237, 0.3782, 0.6444], ["Sr", 0.3619, 0.9542, 0.9377], ["Sr", 0.3175, 0.3358, 0.6196], ["O", 0.0111, 0.7664, 0.8711], ["Nd", 0.2828, 0.7899, 0.6243], ["O", 0.6811, 0.3283, 0.9671], ["O", 0.4997, 0.98, 0.6498], ["O", 0.4953, 0.5475, 0.9684], ["O", 0.5676, 0.5661, 0.8549], ["O", 0.5384, 0.9569, 0.7143], ["O", 0.1691, 0.932, 0.65], ["O", 0.7826, 0.2955, 0.6521], ["O", 0.404, 0.9703, 0.7725], ["O", 0.8961, 0.0419, 0.6503], ["O", 0.4697, 0.9009, 0.8354], ["Sr", 0.169, 0.1775, 0.936], ["Sr", 0.6549, 0.1779, 0.7452], ["O", 0.497, 0.0008, 0.5907], ["O", 0.3435, 0.7027, 0.968], ["O", 0.485, 0.4854, 0.5886], ["Nd", 0.8265, 0.6326, 0.7491], ["Sr", 0.8775, 0.5367, 0.6228], ["Sr", 0.3721, 0.3058, 0.8719], ["O", 0.1163, 0.5702, 0.6481], ["Nd", 0.8713, 0.3501, 0.9354], ["Sr", 0.5895, 0.8047, 0.8717], ["Sr", 0.9647, 0.7625, 0.933], ["O", 0.5459, 0.9988, 0.967], ["Sr", 0.3261, 0.7283, 0.8008], ["Nd", 0.7961, 0.561, 0.8672], ["O", 0.6827, 0.8288, 0.5888], ["Nd", 0.885, 0.4269, 0.8036], ["O", 0.1431, 0.9515, 0.7179], ["Nd", 0.229, 0.8261, 0.7421], ["O", 0.3796, 0.7762, 0.9018], ["O", 0.2128, 0.0356, 0.8299], ["Nd", 0.9627, 0.866, 0.6792], ["O", 0.0098, 0.4994, 0.5894], ["Nd", 0.5935, 0.5744, 0.8088], ["O", 0.8349, 0.906, 0.8365], ["Nd", 0.002, 0.9911, 0.8718], ["Sr", 0.4403, 0.3355, 0.7483], ["O", 0.7951, 0.6544, 0.9669], ["O", 0.8448, 0.1669, 0.9661], ["O", 0.1371, 0.2446, 0.8567], ["O", 0.4183, 0.3357, 0.8067], ["Nd", 0.1754, 0.2467, 0.8095], ["Sr", 0.6864, 0.9874, 0.619], ["Sr", 0.08, 0.4052, 0.7549], ["Sr", 0.035, 0.9386, 0.611], ["O", 0.808, 0.5921, 0.818], ["O", 0.2249, 0.6175, 0.724], ["Nd", 0.7542, 0.0894, 0.6834], ["Sr", 0.733, 0.9229, 0.9486], ["O", 0.007, 0.5146, 0.9661], ["O", 0.7794, 0.498, 0.9131], ["Sr", 0.3761, 0.0366, 0.6869], ["O", 0.3556, 0.1808, 0.9638], ["O", 0.3421, 0.674, 0.5912], ["O", 0.5245, 0.246, 0.7127], ["Sr", 0.9928, 0.0447, 0.7402], ["O", 0.3235, 0.1579, 0.5914], ["O", 0.0688, 0.406, 0.91], ["O", 0.1604, 0.8321, 0.5897], ["O", 0.1747, 0.3548, 0.966], ["O", 0.141, 0.4608, 0.8094], ["O", 0.7918, 0.9118, 0.7085], ["Sr", 0.9935, 0.3237, 0.6218], ["O", 0.6821, 0.348, 0.5898], ["Sr", 0.2747, 0.8857, 0.8696], ["O", 0.8424, 0.6856, 0.5902], ["Nd", 0.2896, 0.5542, 0.9321], ["O", 0.8532, 0.3922, 0.8492], ["Sr", 0.6602, 0.4604, 0.6854], ["O", 0.8605, 0.8475, 0.7713], ["O", 0.1464, 0.3078, 0.5889], ["O", 0.8208, 0.6853, 0.6525], ["Nd", 0.5607, 0.7643, 0.7311], ["Sr", 0.4449, 0.1093, 0.8118], ["O", 0.6923, 0.4068, 0.7696], ["Sr", 0.9969, 0.8327, 0.8101], ["O", 0.9793, 0.9828, 0.9645], ["Nd", 0.5755, 0.4333, 0.9415], ["O", 0.0569, 0.67, 0.7743], ["O", 0.1573, 0.8367, 0.9652], ["O", 0.1842, 0.2581, 0.7617], ["O", 0.9096, 0.275, 0.7144], ["O", 0.8394, 0.2077, 0.7814], ["Nd", 0.5479, 0.1985, 0.6236], ["O", 0.5267, 0.7252, 0.7802], ["Sr", 0.6398, 0.6424, 0.62], ["Sr", 0.722, 0.9626, 0.8011], ["O", 0.3847, 0.4092, 0.914], ["O", 0.6022, 0.5729, 0.7272], ["O", 0.2389, 0.0537, 0.8989]]}, "structure_after_r2scan": {"lattice_angstrom": [[9.228, 5.328, 0.0], [-9.228, 5.328, 0.0], [0.0, 0.0, 49.283]], "sites_fractional": [["Si", 0.0047, 0.5039, 0.5568], ["Si", 0.1705, 0.8344, 0.5564], ["Si", 0.0002, 0.0018, 0.5464], ["Si", 0.1626, 0.3297, 0.5565], ["Si", 0.3363, 0.6664, 0.5587], ["Si", 0.3366, 0.166, 0.5577], ["Si", 0.5021, 0.5002, 0.5565], ["Si", 0.6686, 0.8345, 0.5556], ["Si", 0.5002, 0.999, 0.5568], ["Si", 0.6709, 0.3361, 0.5573], ["Si", 0.833, 0.67, 0.5574], ["Si", 0.8344, 0.1704, 0.5561], ["C", 0.1711, 0.6691, 0.5439], ["C", 0.3346, 0.0011, 0.5436], ["C", 0.1703, 0.1673, 0.5431], ["C", 0.3326, 0.4981, 0.5446], ["C", 0.501, 0.8328, 0.5439], ["C", 0.5015, 0.3328, 0.5442], ["C", 0.6678, 0.6675, 0.5433], ["C", 0.8337, 0.0028, 0.5422], ["C", 0.6669, 0.1676, 0.5437], ["C", 0.836, 0.5041, 0.5443], ["C", 0.0012, 0.8338, 0.5434], ["C", 0.0008, 0.3351, 0.5432], ["Si", 0.1684, 0.6672, 0.5056], ["Si", 0.3343, 0.0004, 0.5054], ["Si", 0.1686, 0.1677, 0.5041], ["Si", 0.3328, 0.5003, 0.5059], ["Si", 0.4992, 0.8324, 0.5056], ["Si", 0.5005, 0.3327, 0.5057], ["Si", 0.6661, 0.6658, 0.5053], ["Si", 0.8323, 0.0006, 0.5038], ["Si", 0.6665, 0.1673, 0.5055], ["Si", 0.8331, 0.5004, 0.5057], ["Si", 1.0, 0.8321, 0.5042], ["Si", 0.0001, 0.3344, 0.5052], ["C", 0.1667, 0.5, 0.4923], ["C", 0.3333, 0.8333, 0.4923], ["C", 0.1667, 1.0, 0.4923], ["C", 0.3333, 0.3333, 0.4923], ["C", 0.5, 0.6667, 0.4923], ["C", 0.5, 0.1667, 0.4923], ["C", 0.6667, 0.5, 0.4923], ["C", 0.8333, 0.8333, 0.4923], ["C", 0.6667, 1.0, 0.4923], ["C", 0.8333, 0.3333, 0.4923], ["C", 0.0, 0.6667, 0.4923], ["C", 0.0, 0.1667, 0.4923], ["Si", 0.1667, 0.5, 0.4539], ["Si", 0.3333, 0.8333, 0.4539], ["Si", 0.1667, 1.0, 0.4539], ["Si", 0.3333, 0.3333, 0.4539], ["Si", 0.5, 0.6667, 0.4539], ["Si", 0.5, 0.1667, 0.4539], ["Si", 0.6667, 0.5, 0.4539], ["Si", 0.8333, 0.8333, 0.4539], ["Si", 0.6667, 1.0, 0.4539], ["Si", 0.8333, 0.3333, 0.4539], ["Si", 0.0, 0.6667, 0.4539], ["Si", 0.0, 0.1667, 0.4539], ["C", 0.1667, 0.6667, 0.4411], ["C", 0.3333, 0.0, 0.4411], ["C", 0.1667, 0.1667, 0.4411], ["C", 0.3333, 0.5, 0.4411], ["C", 0.5, 0.8333, 0.4411], ["C", 0.5, 0.3333, 0.4411], ["C", 0.6667, 0.6667, 0.4411], ["C", 0.8333, 0.0, 0.4411], ["C", 0.6667, 0.1667, 0.4411], ["C", 0.8333, 0.5, 0.4411], ["C", 0.0, 0.8333, 0.4411], ["C", 0.0, 0.3333, 0.4411], ["Si", 0.1667, 0.6667, 0.4028], ["Si", 0.3333, 0.0, 0.4028], ["Si", 0.1667, 0.1667, 0.4028], ["Si", 0.3333, 0.5, 0.4028], ["Si", 0.5, 0.8333, 0.4028], ["Si", 0.5, 0.3333, 0.4028], ["Si", 0.6667, 0.6667, 0.4028], ["Si", 0.8333, 0.0, 0.4028], ["Si", 0.6667, 0.1667, 0.4028], ["Si", 0.8333, 0.5, 0.4028], ["Si", 0.0, 0.8333, 0.4028], ["Si", 0.0, 0.3333, 0.4028], ["C", 1.0, 0.5, 0.3901], ["C", 0.1667, 0.8333, 0.3901], ["C", 0.0, 0.0, 0.3901], ["C", 0.1667, 0.3333, 0.3901], ["C", 0.3333, 0.6667, 0.3901], ["C", 0.3333, 0.1667, 0.3901], ["C", 0.5, 0.5, 0.3901], ["C", 0.6667, 0.8333, 0.3901], ["C", 0.5, 1.0, 0.3901], ["C", 0.6667, 0.3333, 0.3901], ["C", 0.8333, 0.6667, 0.3901], ["C", 0.8333, 0.1667, 0.3901], ["Si", 1.0, 0.5, 0.3517], ["Si", 0.1667, 0.8333, 0.3517], ["Si", 0.0, 0.0, 0.3517], ["Si", 0.1667, 0.3333, 0.3517], ["Si", 0.3333, 0.6667, 0.3517], ["Si", 0.3333, 0.1667, 0.3517], ["Si", 0.5, 0.5, 0.3517], ["Si", 0.6667, 0.8333, 0.3517], ["Si", 0.5, 1.0, 0.3517], ["Si", 0.6667, 0.3333, 0.3517], ["Si", 0.8333, 0.6667, 0.3517], ["Si", 0.8333, 0.1667, 0.3517], ["C", 0.1667, 0.6667, 0.3389], ["C", 0.3333, 0.0, 0.3389], ["C", 0.1667, 0.1667, 0.3389], ["C", 0.3333, 0.5, 0.3389], ["C", 0.5, 0.8333, 0.3389], ["C", 0.5, 0.3333, 0.3389], ["C", 0.6667, 0.6667, 0.3389], ["C", 0.8333, 0.0, 0.3389], ["C", 0.6667, 0.1667, 0.3389], ["C", 0.8333, 0.5, 0.3389], ["C", 0.0, 0.8333, 0.3389], ["C", 0.0, 0.3333, 0.3389], ["H", 0.1667, 0.6667, 0.3172], ["H", 0.3333, 0.0, 0.3172], ["H", 0.1667, 0.1667, 0.3172], ["H", 0.3333, 0.5, 0.3172], ["H", 0.5, 0.8333, 0.3172], ["H", 0.5, 0.3333, 0.3172], ["H", 0.6667, 0.6667, 0.3172], ["H", 0.8333, 0.0, 0.3172], ["H", 0.6667, 0.1667, 0.3172], ["H", 0.8333, 0.5, 0.3172], ["H", 0.0, 0.8333, 0.3172], ["H", 0.0, 0.3333, 0.3172], ["Si", 0.0036, 0.5078, 0.9998], ["Si", 0.1657, 0.8359, 0.9984], ["Si", 0.9993, 0.9956, 0.9981], ["Si", 0.1667, 0.336, 0.998], ["Si", 0.3315, 0.6716, 0.9997], ["Si", 0.342, 0.1714, 0.9973], ["Si", 0.4951, 0.5098, 1.0], ["Si", 0.6652, 0.8334, 0.0101], ["Si", 0.5127, 0.004, 0.9994], ["Si", 0.6722, 0.3342, 0.0002], ["Si", 0.8277, 0.6637, 0.9995], ["Si", 0.8364, 0.1722, 0.9988], ["C", 0.1678, 0.6723, 0.0129], ["C", 0.3391, 0.0026, 0.0107], ["C", 0.1682, 0.1663, 0.0103], ["C", 0.3291, 0.5027, 0.0128], ["C", 0.4991, 0.8338, 0.0141], ["C", 0.5037, 0.3409, 0.0112], ["C", 0.6656, 0.6671, 0.0142], ["C", 0.8348, 0.0024, 0.012], ["C", 0.6713, 0.1694, 0.0134], ["C", 0.8347, 0.5025, 0.0129], ["C", 0.9973, 0.8317, 0.012], ["C", 0.0016, 0.3368, 0.0119], ["Si", 0.1664, 0.6673, 0.0508], ["Si", 0.3345, 0.0008, 0.0499], ["Si", 0.1675, 0.1662, 0.0497], ["Si", 0.3314, 0.4996, 0.0508], ["Si", 0.4982, 0.8329, 0.0523], ["Si", 0.5001, 0.3343, 0.0502], ["Si", 0.6664, 0.6654, 0.0524], ["Si", 0.8347, 0.0015, 0.0517], ["Si", 0.6676, 0.1677, 0.0511], ["Si", 0.8342, 0.5006, 0.0509], ["Si", 0.0002, 0.8328, 0.0504], ["Si", 0.0002, 0.3344, 0.0504], ["C", 0.1667, 0.5, 0.0638], ["C", 0.3333, 0.8333, 0.0638], ["C", 0.1667, 1.0, 0.0638], ["C", 0.3333, 0.3333, 0.0638], ["C", 0.5, 0.6667, 0.0638], ["C", 0.5, 0.1667, 0.0638], ["C", 0.6667, 0.5, 0.0638], ["C", 0.8333, 0.8333, 0.0638], ["C", 0.6667, 1.0, 0.0638], ["C", 0.8333, 0.3333, 0.0638], ["C", 0.0, 0.6667, 0.0638], ["C", 0.0, 0.1667, 0.0638], ["Si", 0.1667, 0.5, 0.1022], ["Si", 0.3333, 0.8333, 0.1022], ["Si", 0.1667, 1.0, 0.1022], ["Si", 0.3333, 0.3333, 0.1022], ["Si", 0.5, 0.6667, 0.1022], ["Si", 0.5, 0.1667, 0.1022], ["Si", 0.6667, 0.5, 0.1022], ["Si", 0.8333, 0.8333, 0.1022], ["Si", 0.6667, 1.0, 0.1022], ["Si", 0.8333, 0.3333, 0.1022], ["Si", 0.0, 0.6667, 0.1022], ["Si", 0.0, 0.1667, 0.1022], ["C", 0.1667, 0.6667, 0.115], ["C", 0.3333, 0.0, 0.115], ["C", 0.1667, 0.1667, 0.115], ["C", 0.3333, 0.5, 0.115], ["C", 0.5, 0.8333, 0.115], ["C", 0.5, 0.3333, 0.115], ["C", 0.6667, 0.6667, 0.115], ["C", 0.8333, 0.0, 0.115], ["C", 0.6667, 0.1667, 0.115], ["C", 0.8333, 0.5, 0.115], ["C", 0.0, 0.8333, 0.115], ["C", 0.0, 0.3333, 0.115], ["Si", 0.1667, 0.6667, 0.1533], ["Si", 0.3333, 0.0, 0.1533], ["Si", 0.1667, 0.1667, 0.1533], ["Si", 0.3333, 0.5, 0.1533], ["Si", 0.5, 0.8333, 0.1533], ["Si", 0.5, 0.3333, 0.1533], ["Si", 0.6667, 0.6667, 0.1533], ["Si", 0.8333, 0.0, 0.1533], ["Si", 0.6667, 0.1667, 0.1533], ["Si", 0.8333, 0.5, 0.1533], ["Si", 0.0, 0.8333, 0.1533], ["Si", 0.0, 0.3333, 0.1533], ["C", 1.0, 0.5, 0.1659], ["C", 0.1667, 0.8333, 0.1659], ["C", 0.0, 0.0, 0.1659], ["C", 0.1667, 0.3333, 0.1659], ["C", 0.3333, 0.6667, 0.1659], ["C", 0.3333, 0.1667, 0.1659], ["C", 0.5, 0.5, 0.1659], ["C", 0.6667, 0.8333, 0.1659], ["C", 0.5, 1.0, 0.1659], ["C", 0.6667, 0.3333, 0.1659], ["C", 0.8333, 0.6667, 0.1659], ["C", 0.8333, 0.1667, 0.1659], ["Si", 1.0, 0.5, 0.2044], ["Si", 0.1667, 0.8333, 0.2044], ["Si", 0.0, 0.0, 0.2044], ["Si", 0.1667, 0.3333, 0.2044], ["Si", 0.3333, 0.6667, 0.2044], ["Si", 0.3333, 0.1667, 0.2044], ["Si", 0.5, 0.5, 0.2044], ["Si", 0.6667, 0.8333, 0.2044], ["Si", 0.5, 1.0, 0.2044], ["Si", 0.6667, 0.3333, 0.2044], ["Si", 0.8333, 0.6667, 0.2044], ["Si", 0.8333, 0.1667, 0.2044], ["C", 0.1667, 0.6667, 0.2172], ["C", 0.3333, 0.0, 0.2172], ["C", 0.1667, 0.1667, 0.2172], ["C", 0.3333, 0.5, 0.2172], ["C", 0.5, 0.8333, 0.2172], ["C", 0.5, 0.3333, 0.2172], ["C", 0.6667, 0.6667, 0.2172], ["C", 0.8333, 0.0, 0.2172], ["C", 0.6667, 0.1667, 0.2172], ["C", 0.8333, 0.5, 0.2172], ["C", 0.0, 0.8333, 0.2172], ["C", 0.0, 0.3333, 0.2172], ["H", 0.1667, 0.6667, 0.2389], ["H", 0.3333, 0.0, 0.2389], ["H", 0.1667, 0.1667, 0.2389], ["H", 0.3333, 0.5, 0.2389], ["H", 0.5, 0.8333, 0.2389], ["H", 0.5, 0.3333, 0.2389], ["H", 0.6667, 0.6667, 0.2389], ["H", 0.8333, 0.0, 0.2389], ["H", 0.6667, 0.1667, 0.2389], ["H", 0.8333, 0.5, 0.2389], ["H", 0.0, 0.8333, 0.2389], ["H", 0.0, 0.3333, 0.2389], ["Nd", 0.9859, 0.4543, 0.688], ["O", 0.8349, 0.165, 0.5887], ["O", 0.8732, 0.5675, 0.7054], ["Sr", 0.0503, 0.3815, 0.864], ["O", 0.8387, 0.8751, 0.9053], ["O", 0.4579, 0.2977, 0.6501], ["Sr", 0.3616, 0.913, 0.9393], ["Sr", 0.3337, 0.3609, 0.6183], ["O", 0.0172, 0.7349, 0.8647], ["Nd", 0.2567, 0.771, 0.6236], ["O", 0.6847, 0.3261, 0.9674], ["O", 0.457, 0.9615, 0.6469], ["O", 0.4939, 0.5419, 0.9675], ["O", 0.5736, 0.5294, 0.8591], ["O", 0.5626, 0.9228, 0.7173], ["O", 0.1222, 0.8856, 0.6476], ["O", 0.7856, 0.2523, 0.6523], ["O", 0.3637, 0.9163, 0.7708], ["O", 0.8508, 0.9581, 0.6496], ["O", 0.4294, 0.884, 0.8332], ["Sr", 0.1722, 0.1545, 0.9364], ["Sr", 0.6062, 0.1265, 0.7458], ["O", 0.493, 0.9967, 0.5897], ["O", 0.3399, 0.6968, 0.9673], ["O", 0.5103, 0.5027, 0.5894], ["Nd", 0.808, 0.5787, 0.7489], ["Sr", 0.8603, 0.5275, 0.6212], ["Sr", 0.3668, 0.2815, 0.8728], ["O", 0.0995, 0.5561, 0.6479], ["Nd", 0.8807, 0.3583, 0.9378], ["Sr", 0.6149, 0.7609, 0.8779], ["Sr", 0.9592, 0.7505, 0.9339], ["O", 0.5498, 0.9954, 0.9678], ["Sr", 0.2962, 0.6914, 0.8001], ["Nd", 0.797, 0.5302, 0.8668], ["O", 0.6915, 0.852, 0.5878], ["Nd", 0.8597, 0.3879, 0.8044], ["O", 0.1234, 0.8938, 0.7135], ["Nd", 0.203, 0.7684, 0.7381], ["O", 0.4121, 0.7601, 0.905], ["O", 0.1579, 0.0127, 0.8235], ["Nd", 0.9263, 0.8089, 0.6773], ["O", 0.0138, 0.5086, 0.5894], ["Nd", 0.5828, 0.5495, 0.813], ["O", 0.7987, 0.8552, 0.8387], ["Nd", 0.012, 0.9566, 0.8686], ["Sr", 0.4231, 0.3229, 0.7516], ["O", 0.7896, 0.647, 0.9672], ["O", 0.8449, 0.1665, 0.9657], ["O", 0.1222, 0.2081, 0.8594], ["O", 0.3978, 0.3166, 0.8109], ["Nd", 0.1588, 0.2276, 0.8108], ["Sr", 0.6816, 0.0015, 0.6198], ["Sr", 0.0376, 0.3524, 0.7527], ["Sr", 0.0376, 0.9528, 0.6093], ["O", 0.7924, 0.5555, 0.8183], ["O", 0.1617, 0.5533, 0.7212], ["Nd", 0.7485, 0.0434, 0.6858], ["Sr", 0.7394, 0.9211, 0.9486], ["O", 0.0093, 0.5234, 0.9669], ["O", 0.7723, 0.4795, 0.9137], ["Sr", 0.3356, 0.0408, 0.6809], ["O", 0.3645, 0.1842, 0.9642], ["O", 0.3401, 0.6671, 0.5919], ["O", 0.4774, 0.2088, 0.7163], ["Sr", 0.0122, 0.0031, 0.7396], ["O", 0.3299, 0.1653, 0.5913], ["O", 0.0782, 0.4383, 0.91], ["O", 0.1601, 0.8384, 0.5892], ["O", 0.1705, 0.3424, 0.9651], ["O", 0.1056, 0.4268, 0.8124], ["O", 0.8165, 0.8937, 0.7092], ["Sr", 0.9973, 0.3321, 0.6196], ["O", 0.678, 0.341, 0.5905], ["Sr", 0.2771, 0.8358, 0.873], ["O", 0.8438, 0.6936, 0.5905], ["Nd", 0.295, 0.5355, 0.9332], ["O", 0.8201, 0.3435, 0.8497], ["Sr", 0.6129, 0.4283, 0.6874], ["O", 0.8315, 0.7955, 0.7659], ["O", 0.1463, 0.2973, 0.589], ["O", 0.759, 0.6165, 0.6545], ["Nd", 0.6221, 0.7693, 0.7408], ["Sr", 0.3935, 0.0675, 0.8092], ["O", 0.6644, 0.3672, 0.7712], ["Sr", 0.9646, 0.7929, 0.8072], ["O", 0.9764, 0.9781, 0.9652], ["Nd", 0.5735, 0.4208, 0.9428], ["O", 0.0295, 0.6238, 0.772], ["O", 0.1567, 0.8412, 0.9656], ["O", 0.1625, 0.225, 0.7635], ["O", 0.893, 0.2337, 0.7128], ["O", 0.7954, 0.1681, 0.7835], ["Nd", 0.5218, 0.1768, 0.6208], ["O", 0.522, 0.7033, 0.7876], ["Sr", 0.6538, 0.6828, 0.6197], ["Sr", 0.6756, 0.9441, 0.8101], ["O", 0.3793, 0.3859, 0.9149], ["O", 0.5863, 0.5502, 0.7302], ["O", 0.2319, 0.0203, 0.8958]]}, "definitions": "The barrier for holes is the channel's valence edge less the insulator's, and that for electrons is the insulator's conduction edge less the channel's. By our own rule, the glass's valence edge passes over one filled level for every 20 anions, which in oxides usually puts it 0.2 to 0.7 eV under the highest, and with nitrogen can put it further. Its conduction edge passes over up to as many empty levels that are spread over fewer than ten atoms.", "run_times": ["r²SCAN and HSE06 on the channel's crystal in our DFT code (8 atoms): 8 s on 16 vCPUs (Intel Xeon).", "melt, quench and vibrations of the glass with PET-MAD, 6 runs (99 atoms): 884 to 2,202 s each on 4 vCPUs (AMD EPYC, Intel Xeon).", "r²SCAN relaxation of the glass in our DFT code, 6 runs (99 atoms): 214 to 809 s each on 16 vCPUs (Intel Xeon).", "levels of the glass in our DFT code, once with HSE06 and twice with dielectric-dependent PBE0, 6 runs (99 atoms): 488 to 897 s each on 16 vCPUs (Intel Xeon).", "melt and quench of the insulator on the channel with PET-MAD, 10 runs (268 atoms): 510 to 2,412 s each on 16 vCPUs (AMD EPYC, Intel Xeon).", "r²SCAN relaxation of the stack in our DFT code, 10 runs (364 atoms): 278 to 794 s each on 16 vCPUs (Intel Xeon)."]}